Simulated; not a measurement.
{"formula": "C10H16MnO9S", "space_group": "P2_1", "property": "relaxed structure and formation energy", "method": {"name": "r²SCAN+rVV10", "program": "dft", "known_error": "On molecular and organic crystals with hydrogen in our tests, none with a Hubbard U, it put 14 formation energies 0.1 eV per atom below their measured enthalpies, and made volumes 5% too small, on average. Its competing phases and elements may have used one too. Put on one zero, their energies agreed within 0.13 meV per atom in nine of ten, but about one magnetic run in fifty ended in another state."}, "notes": ["The hull is built from a list of measured and predicted phases of these elements, in the same method. Most of those were relaxed by a learned potential and then loosely by DFT, which in a few left the potential's cell as it was.", "In our tests the cohesive energies of 22 transition metals missed by 0.4 eV per atom on average, and a compound carries its elements' errors in proportion.", "The formation energy leaves out zero-point energy, which matters with so much hydrogen.", "An organic compound can lie far above the hull and still keep, since its bonds change only over high barriers.", "The groups are judged by their atoms' distances, and leave out bonds to metals.", "A label such as H1 counts that element's sites, in the structure's order.", "Our list of phases has no other structure of this formula, so none was compared.", "Without a U, the gap in r²SCAN+rVV10 of a compound with moments on an open d shell can be several times too narrow.", "r²SCAN+rVV10 can choose the wrong magnetic order, or give one to a crystal that really has none."], "caution": "Some of these results are doubtful; see the notes after them.", "values": {"formation_energy_eV_per_atom": -0.672, "energy_above_hull_meV_per_atom": 142, "cohesive_energy_eV_per_atom": 4.64, "band_gap_eV": 2.9, "gap_is_direct": false, "least_direct_gap_eV": 2.94, "density_g_per_cm3": 1.83, "volume_Å3_per_atom": 9.02, "magnetic_order": "antiferromagnetic", "kind_of_order_is_decided_in_this_method": false, "net_moment_μB_per_formula_unit": 0.0, "covalent_groups_of_non_metals_per_formula_unit": {"C10H8O5S": 1, "H2O": 4}, "dimensions_of_bonding": 1, "is_polar": true, "nearest_neighbours_Å": {"H–O": 0.97, "H–C": 1.08, "C–O": 1.25, "C–C": 1.39, "C–S": 1.77, "Mn–O": 2.14}, "neighbours": {"Mn": "6 O at 2.14 to 2.22 Å [MnO₆ octahedron, angles 84 to 100°]", "H1, H4, H5, H7, H10, H11, H12 and H14": "1 C at 1.08 to 1.09 Å", "H2, H9, H13, H15 and H16": "1 O at 0.97 to 0.98 Å, facing 1 O at 1.76 to 1.93 Å (O–H···O 138 to 173°)", "H3 and H6": "1 O at 1.00 Å, facing 1 O at 1.62 to 1.65 Å (O–H···O 166 to 168°)", "H8": "1 O at 0.98 Å, facing 1 S at 2.28 Å (O–H···S 170°)", "C1": "1 O at 1.36 Å and 2 C at 1.39 and 1.40 Å", "C2, C5, C6 and C8": "1 H at 1.08 to 1.09 Å and 2 C at 1.39 to 1.40 Å (C–C–C 119 to 121°)", "C3 and C4": "2 O at 1.25 to 1.27 Å (124 to 125° apart) and 1 C at 1.52 Å", "C7": "2 H at 1.09 Å (109° apart), 1 O at 1.42 Å and 1 C at 1.52 Å (O–C–C 112°)", "C9": "2 C at 1.39 and 1.40 Å (119° apart) and 1 S at 1.77 Å", "C10": "2 H at 1.09 Å (107° apart), 1 C at 1.52 Å and 1 S at 1.81 Å (C–C–S 116°)", "O1 and O2": "1 C at 1.25 Å", "O3": "2 C at 1.36 and 1.42 Å (117° apart)", "O4, O7, O8 and O9": "2 H at 0.97 to 1.00 Å (105 to 109° apart) and 1 Mn at 2.18 to 2.22 Å", "O5 and O6": "1 C at 1.27 Å and 1 Mn at 2.14 to 2.15 Å (C–O–Mn 119 to 132°)", "S": "2 C at 1.77 and 1.81 Å (101° apart)"}, "lowest_mixture_of_other_formulas": [{"formula": "H2O", "space_group": "R-3", "share_of_atoms": 0.649, "formation_energy_eV_per_atom": -1.067, "structure_is_from": "the Materials Project"}, {"formula": "C", "share_of_atoms": 0.261}, {"formula": "MnCO3", "space_group": "R-3c", "share_of_atoms": 0.045, "formation_energy_eV_per_atom": -1.782, "structure_is_from": "the Materials Project"}, {"formula": "MnS2", "space_group": "P-3m1", "share_of_atoms": 0.027, "formation_energy_eV_per_atom": -0.8, "structure_is_by_analogy": true}, {"formula": "MnS", "space_group": "F-43m", "share_of_atoms": 0.018, "formation_energy_eV_per_atom": -1.103, "structure_is_from": "the Materials Project"}], "energy_above_that_mixture_meV_per_atom": 142}, "structure": {"cell": {"a": 5.008, "b": 11.23, "c": 11.917, "beta": 95.19}, "sites": [["Mn", "2a", 0.0706, 0.0018, 0.4079], ["H", "2a", 0.0543, 0.3087, 0.8605], ["H", "2a", 0.0779, 0.445, 0.3844], ["H", "2a", 0.1469, 0.5835, 0.404], ["H", "2a", 0.1424, 0.4371, 0.1106], ["H", "2a", 0.2447, 0.8568, 0.9982], ["H", "2a", 0.2518, 0.2152, 0.4132], ["H", "2a", 0.295, 0.8787, 0.8137], ["H", "2a", 0.3683, 0.0382, 0.2277], ["H", "2a", 0.3635, 0.8206, 0.4719], ["H", "2a", 0.4174, 0.2195, 0.7979], ["H", "2a", 0.4117, 0.1258, 0.6779], ["H", "2a", 0.4297, 0.4868, 0.959], ["H", "2a", 0.4833, 0.9243, 0.2897], ["H", "2a", 0.5154, 0.8411, 0.7134], ["H", "2a", 0.5134, 0.1389, 0.4193], ["H", "2a", 0.4583, 0.4296, 0.4783], ["C", "2a", 0.0212, 0.6183, 0.1344], ["C", "2a", 0.0493, 0.7366, 0.1018], ["C", "2a", 0.1067, 0.2588, 0.6648], ["C", "2a", 0.1561, 0.7406, 0.6985], ["C", "2a", 0.1624, 0.5288, 0.0838], ["C", "2a", 0.221, 0.7642, 0.0205], ["C", "2a", 0.2866, 0.1718, 0.7346], ["C", "2a", 0.326, 0.5571, 0.9999], ["C", "2a", 0.3583, 0.6755, 0.9677], ["C", "2a", 0.3776, 0.8039, 0.7702], ["O", "2a", 0.0545, 0.2986, 0.3274], ["O", "2a", 0.1185, 0.7244, 0.3762], ["O", "2a", 0.1373, 0.082, 0.7851], ["O", "2a", 0.1536, 0.5032, 0.44], ["O", "2a", 0.2003, 0.3627, 0.6528], ["O", "2a", 0.1968, 0.635, 0.6658], ["O", "2a", 0.3149, 0.9656, 0.2656], ["O", "2a", 0.3496, 0.1504, 0.4568], ["O", "2a", 0.3601, 0.8959, 0.5123], ["S", "2a", 0.4149, 0.2122, 0.1328]], "relaxed_in": "r²SCAN+rVV10", "before_relaxation": {"source": "a measured one from the Crystallography Open Database", "space_group": "P2_1", "cell": {"a": 5.098, "b": 11.444, "c": 12.183, "beta": 95.58}, "sites": [["Mn", "2a", 0.0735, 0, 0.4054], ["H", "2a", 0.0366, 0.3017, 0.8721], ["H", "2a", 0.093, 0.4457, 0.3997], ["H", "2a", 0.139, 0.5653, 0.4093], ["H", "2a", 0.1478, 0.4628, 0.0985], ["H", "2a", 0.2428, 0.8477, 0.996], ["H", "2a", 0.278, 0.2031, 0.4273], ["H", "2a", 0.2786, 0.8646, 0.804], ["H", "2a", 0.348, 0.0368, 0.236], ["H", "2a", 0.35, 0.8256, 0.466], ["H", "2a", 0.3754, 0.2244, 0.8011], ["H", "2a", 0.4036, 0.142, 0.7001], ["H", "2a", 0.4057, 0.5084, 0.9601], ["H", "2a", 0.459, 0.932, 0.273], ["H", "2a", 0.4727, 0.8411, 0.7148], ["H", "2a", 0.485, 0.1251, 0.4282], ["H", "2a", 0.492, 0.4204, 0.5], ["C", "2a", 0.0261, 0.6272, 0.1259], ["C", "2a", 0.0545, 0.7429, 0.0951], ["C", "2a", 0.101, 0.2592, 0.6709], ["C", "2a", 0.1464, 0.7364, 0.6955], ["C", "2a", 0.1626, 0.5401, 0.0763], ["C", "2a", 0.22, 0.7699, 0.0149], ["C", "2a", 0.2775, 0.1786, 0.744], ["C", "2a", 0.3196, 0.5677, 0.9945], ["C", "2a", 0.3519, 0.6842, 0.9623], ["C", "2a", 0.3617, 0.8034, 0.7646], ["O", "2a", 0.0573, 0.2925, 0.3348], ["O", "2a", 0.1158, 0.7218, 0.3714], ["O", "2a", 0.1315, 0.0886, 0.7951], ["O", "2a", 0.1384, 0.501, 0.4441], ["O", "2a", 0.1867, 0.3622, 0.6574], ["O", "2a", 0.188, 0.6321, 0.6698], ["O", "2a", 0.3179, 0.9715, 0.2643], ["O", "2a", 0.3489, 0.1432, 0.4604], ["O", "2a", 0.3603, 0.8889, 0.5014], ["S", "2a", 0.429, 0.2199, 0.1365]]}}, "measured": ["Measured at 295 K: a = 5.098 Å, b = 11.444 Å, c = 12.183 Å and β = 95.58° (Acta Crystallographica C, 2006; COD 2015337). The relaxed volume is 5.7% smaller. In the measured cell, the relaxed fractional coordinates put every atom but H within 0.17 Å of its measured place, and every H within 0.33 Å. A measured place of H is often rough, above all where it was found with X-rays, which hardly see H and put it too near the atom that it is bonded to."], "notes_on_the_results": {"notes": ["DFT reaches this structure both by itself and after a learned potential has taken the relaxation's first steps. No distortion of lower symmetry was looked for, except any that an order of spins or orbitals brings, so the crystal may be unstable against one.", "The lowest orders that were compared lie within 1 meV per magnetic atom of each other, so in this method the crystal would order only below about 10 K, if at all, unless other pairs of spins couple more strongly.", "Its volume ends 6% smaller than in the measured structure from which it began. The calculation leaves out thermal and zero-point expansion.", "The strongest bonds, judged by their lengths, form chains, and the shortest contact between those is H–O at 1.62 Å. Between atoms other than H it is O–O at 2.60 Å.", "The formation energy is relative to antiferromagnetic δ-Mn (lower in r²SCAN+rVV10 than its usual form), H₂ molecules, graphite, O₂ molecules and orthorhombic S₈.", "The MnS in the mixture lies 13 meV per atom below its usual form, which is in space group Fm-3m (COD 9008675).", "The magnetic order is undecided, since the lowest states are too close to rank with confidence.", "The gap depends on the order: in r²SCAN+rVV10 and on the same k-points, another state, with a net moment of 5.0 μB per formula unit, has a gap that is 0.06 eV narrower.", "The band gap is indirect, from the zone-boundary point k = (0, 0.5, 0.5) to the zone-boundary point k = (0.5, 0, 0). The least direct gap lies at the zone-boundary point k = (0.5, 0, 0). Here k is in the reciprocal axes of the conventional cell."]}, "run_times": {"relaxation_and_ground_state": ["The learned potential PET-OMat, first guess at the structure, which DFT may not use (74 atoms): 63 s on 4 vCPUs (AMD EPYC).", "r²SCAN+rVV10 single point, 16 runs (spin-polarised): from 18 s (74 atoms, 16 k-points, light settings) to 55 s (148 atoms, 12 k-points, light settings) on 16 vCPUs (AMD EPYC), summing to 7.8 min.", "r²SCAN+rVV10 relaxation, 5 runs (74 atoms, spin-polarised): from 34 s (16 k-points, 2 steps) to 2.9 min (12 k-points, 13 steps) on 16 vCPUs (AMD EPYC), summing to 9.3 min.", "r²SCAN+rVV10 single point with band energies, 3 runs (74 atoms, 72 k-points, spin-polarised): from 2.1 min (bands at 34 k-points) to 4.2 min (bands at 86 k-points) on 16 vCPUs (AMD EPYC), summing to 9.9 min.", "Together these used 7.3 vCPU-hours."]}}